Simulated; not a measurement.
{"formula": "Pb3(SeO3)2Cl2", "space_group": "C2/c", "property": "refractive index and optical absorption", "method": {"name": "r²SCAN by independent particles, moved to HSE06's gap, without excitons, local fields, phonons or spin–orbit coupling", "program": "dft", "known_error": "In our tests on 54 crystals with direct gaps over 1.2 eV, it missed the refractive index measured below the gap by 3% on average, while Abbe numbers were about a quarter too high, and absorption near the edge was often only half the measured."}, "notes": ["Local fields, which are strong in a molecule or a molecular ion, would lower the index most along its bonds, and can halve the birefringence. If p, d or f levels of Pb form a band edge, spin–orbit coupling mixes them, which can shrink the spread between polarisations.", "The onsets share the error of HSE06's gap. In our tests on ten halides of Tl or Pb, HSE06 without spin–orbit coupling missed the measured gap by 0.3 eV on average, either way.", "In our tests on five halides of Tl or Pb, HSE06's gap with the coupling was 0.4 to 1.0 eV narrower than the measured one.", "Coordinates of k are in the reciprocal axes of the conventional cell.", "The remaining notes are on the crystal's structure and ground state.", "The gap in r²SCAN is typically 20 to 30% too narrow, by our tests.", "With spin–orbit coupling a gap in r²SCAN is usually too narrow, so it needn't be nearer the real one than the gap without."], "caution": "Some of these results are doubtful; see the notes after them.", "structure": {"cell": {"a": 13.457, "b": 5.619, "c": 13.134, "beta": 94.58}, "sites": [["Pb", "4e", 0, 0.0568, 0.25], ["Pb", "8f", 0.208, 0.4878, 0.8579], ["Se", "8f", 0.1045, 0.4986, 0.1162], ["Cl", "8f", 0.1493, 0.0176, 0.9361], ["O", "8f", 0.0154, 0.444, 0.3661], ["O", "8f", 0.1382, 0.2675, 0.6957], ["O", "8f", 0.1576, 0.2741, 0.1946]], "relaxed_in": "r²SCAN", "starting_structure": "a measured one from the Crystallography Open Database"}, "values": {"refractive_index_at_long_wavelengths": 2.08, "electronic_permittivity": 4.33, "refractive_index_at_589_nm": 2.14, "refractive_index_at_589_nm_by_polarisation": {"at 30° from c": 2.06, "along b": 2.16, "at 35° from a": 2.21}, "birefringence_at_long_wavelengths": 0.139, "birefringence_at_589_nm": 0.153, "abbe_number": 24, "onset_of_direct_absorption_at_1_per_μm_eV": 4.22, "onset_above_band_gap_eV": 0.12, "onset_of_direct_absorption_at_10_per_μm_eV": 4.78, "direct_absorption_at_589_nm_per_μm": 0, "efficiency_of_an_ideal_solar_cell_0.5_μm_thick_by_direct_absorption_percent": 0.0}, "ground_state": {"method": "r²SCAN", "program": "dft", "energy_above_hull_meV_per_atom": 0, "magnetic_order": "none"}, "notes_on_the_results": {"notes": ["Every transition is moved up by 0.63 eV, which makes the least direct gap 4.10 eV, as in HSE06. That is also its band gap.", "The transition across r²SCAN's least direct gap, at the zone-boundary point k = (1, 0, 0), is allowed: its Kane energy 2|p|²/m is 1.64 eV, as a mean over polarisations.", "Some polarisation reaches 1 per μm at 4.12 eV, and at 4.65 eV all of them do, a spread of 0.54 eV. The first polarisation lies at 26° from c and the last along b, 90° apart.", "Up to 11 eV, the mean ε₂, smoothed by 0.1 eV, has a peak of 7.5 at 7.1 eV.", "Spin–orbit coupling, which is left out, narrows the least direct gap by 0.36 eV, and may move the onsets by as much."]}, "run_times": {"this_property": ["HSE06 single point with band energies (26 atoms, 12 k-points, bands at 4 k-points): 28 s on 16 vCPUs (AMD EPYC).", "r²SCAN single point with independent-particle optics (26 atoms, 50 k-points, 221 bands, k·p interpolation between the k-points): 42 s on 16 vCPUs (AMD EPYC).", "r²SCAN single point with independent-particle optics (26 atoms, 50 k-points, 1 k-point for the optics, 46 empty bands): 21 s on 16 vCPUs (AMD EPYC).", "Together these used 24 vCPU-minutes."]}}